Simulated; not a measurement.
{"material": "IrGe on ZnO(10-10)", "family": "contacts to zinc oxide and gallium oxide", "design": {"semiconductor": "ZnO", "face": "(10-10)", "contact": "IrGe"}, "name": "IrGe on ZnO(10-10)", "semiconductor": "ZnO", "semiconductor_face": "(10-10)", "contact": "IrGe", "contact_structure": "MnP type", "contact_space_group": "Pnma", "spin": "none, so any magnetic order is left out", "terminating_element": null, "segregated_element": null, "method": "Periodic cells of alternating semiconductor and contact, each with two interfaces and its own orientation of the contact, which takes the strain. The learned potential PET-MAD chose each cell's endings and arrangement. Our DFT code then relaxed all but the semiconductor's middle in r²SCAN (PAW, 480 eV). A barrier joins r²SCAN's Fermi level to the bulk's HSE06 band edges through the electrostatic potential in that middle, with spin–orbit coupling in the valence edge. It and the interface energy are means of the cell's two interfaces. The interface energy is against the bulk semiconductor and the strained contact, whose strain energy is the learned potential's, at the chemical potentials given, which are in the middle of any range that is left free, and against the pure element for any added atoms. That with no reservoir has each cell at the potentials that favour it least, of those that the two crystals allow. A relaxation has settled once its forces are under 0.12 eV/Å and the next step promises under 0.03 eV, or once they are under 0.35 eV/Å and two steps have gained under 0.03 eV.", "check_against_measurements": {"summary": "This method failed its comparison with measurements on such contacts. Against published electron barriers of 28 contacts on ZnO and β-Ga₂O₃, it was 0.57 eV off (root mean square), and 0.28 eV too low on average. The difference between two contacts was 0.75 eV off, which is worse than the 0.25 eV of predicting none, as it makes barriers vary with the metal far more than measured ones do. Compounds and interface energies are unchecked. That comparison came before the search was made to favour stoichiometric faces, and a rerun of most of its cases was still worse than predicting none. The calculated gaps of ZnO and β-Ga₂O₃ are only 2.50 and 4.19 eV, against a measured 3.35 (as quoted in Allen's thesis, University of Canterbury, 2008) and 4.88 (as quoted by Mock et al., Physical Review B 96, 245205, 2017), so hole barriers are probably too low. So these values are this method's, and aren't known to be a real contact's.", "properties": {}}, "notes": ["every interface is clean and at 0 K; the search lets the outer 3 to 4 Å of each crystal mix, which for a reactive metal can take up most or all of the contact, as that may be only 11 Å thick", "the search is short and can miss the lowest arrangement, and the barriers have no image lowering or band bending", "the k-mesh is shifted to leave out the zone's centre, so states at a band's very edge aren't sampled; a negative barrier means that the Fermi level lies in the band, and its size is rough", "VASP supplied the band edges' small steps from the k-mesh to the true extrema, and the spin–orbit shift", "in choosing the cells, any more or less O than a stoichiometric face has was priced at whichever end of the semiconductor's range of chemical potentials favours it least"], "caution": "Some of these results are doubtful; see the notes after them.", "electron_barrier_eV": -0.07, "hole_barrier_eV": 2.57, "hse06_band_gap_eV": 2.5, "interface_energy_J_per_m2": 1.31, "interface_energy_with_no_reservoir_J_per_m2": 1.54, "values_are": "means over the cells", "cells_without_a_result": 0, "barrier_standard_error_eV": 0.16, "barrier_standard_error_is": "from the 0.27 eV by which such a contact's cells usually scatter", "chemical_potentials_against_the_elements_eV": {"Zn": -1.64, "O": -1.64, "Ir": -0.33, "Ge": -0.33}, "cells": [{"contact_face": "(100)", "contact_strains_percent": [3.1, -2.6], "area_angstrom2": 67.7, "formula": "Ge36Ir30O64Zn64", "electron_barrier_eV": -0.05, "hole_barrier_eV": 2.55, "interface_energy_J_per_m2": 1.33, "k_mesh": [4, 4, 1], "largest_force_eV_per_angstrom": 0.116, "relaxation_settled": true, "thickest_mixed_layer_angstrom": 0.0, "contact_atoms": 66, "contact_atoms_over_3.6_angstrom_from_the_semiconductors": 48, "structure_from_the_learned_potential": {"lattice_angstrom": [[6.478, 0.0, 0.0], [0.0, 10.451, 0.0], [0.692, 0.866, 38.327]], "species": ["Ge", "Ge", "Ge", "Ir", "Ir", "Ir", "Ir", "Ir", "Ir", "Ge", "Ge", "Ge", "Ge", "Ge", "Ge", "Zn", "O", "O", "Zn", "Zn", "O", "O", "Zn", "O", "O", "Zn", "Zn", "Zn", "O", "Zn", "O", "Zn", "O", "O", "O", "O", "Zn", "Zn", "Zn", "O", "O", "O", "O", "Zn", "Zn", "Zn", "Zn", "Zn", "O", "Zn", "O", "Zn", "O", "Zn", "O", "Zn", "O", "Zn", "O", "Zn", "O", "Zn", "O", "Zn", "O", "Zn", "O", "Zn", "O", "Zn", "O", "Zn", "O", "Zn", "O", "Zn", "O", "Zn", "O", "Zn", "O", "Zn", "O", "Zn", "O", "Zn", "O", "Zn", "O", "Zn", "O", "Zn", "O", "Zn", "O", "Zn", "O", "Zn", "O", "Zn", "O", "Zn", "O", "Zn", "O", "Zn", "O", "Zn", "O", "Zn", "O", "Zn", "Zn", "Zn", "Zn", "O", "O", "O", "O", "Zn", "Zn", "Zn", "O", "O", "O", "O", "Zn", "O", "Zn", "O", "Zn", "Zn", "Zn", "O", "O", "Zn", "O", "O", "Zn", "Zn", "O", "O", "Zn", "Ge", "Ge", "Ge", "Ge", "Ge", "Ge", "Ir", "Ir", "Ir", "Ir", "Ir", "Ir", "Ge", "Ge", "Ge", "Ge", "Ge", "Ge", "Ir", "Ir", "Ir", "Ir", "Ir", "Ir", "Ge", "Ge", "Ge", "Ge", "Ge", "Ge", "Ir", "Ir", "Ir", "Ir", "Ir", "Ir", "Ge", "Ge", "Ge", "Ge", "Ge", "Ge", "Ir", "Ir", "Ir", "Ir", "Ir", "Ir", "Ge", "Ge", "Ge"], "cartesian_positions_angstrom": [[4.137, 8.943, -14.788], [4.132, 1.782, -14.776], [3.803, 5.303, -14.67], [2.571, 3.266, -13.603], [6.411, 8.837, -13.618], [6.399, 1.919, -13.608], [2.69, 7.387, -13.567], [2.596, 0.114, -13.586], [5.686, 5.699, -13.087], [1.608, 5.335, -12.683], [4.967, 0.206, -12.624], [4.841, 3.457, -12.497], [4.781, 7.69, -12.184], [1.66, 8.838, -12.015], [1.588, 1.979, -11.866], [4.986, 5.366, -10.538], [4.83, 3.281, -10.488], [4.814, 8.292, -10.352], [4.835, 10.425, -10.273], [1.649, 5.118, -10.26], [1.575, 3.093, -10.208], [1.624, 8.612, -10.187], [1.638, 0.237, -10.077], [3.319, 5.776, -9.431], [0.054, 5.821, -9.337], [3.328, 2.632, -9.357], [6.328, 2.606, -9.344], [6.468, 7.777, -9.326], [6.4, 0.61, -9.254], [3.22, 7.728, -9.292], [3.321, 0.634, -9.223], [3.269, 5.208, -7.491], [6.446, 3.224, -7.502], [3.25, 3.232, -7.508], [6.47, 8.441, -7.502], [3.236, 8.435, -7.492], [0.002, 5.203, -7.45], [6.46, 10.423, -7.383], [3.249, 10.419, -7.368], [1.643, 5.832, -6.568], [4.864, 5.843, -6.547], [1.614, 0.624, -6.526], [4.857, 0.624, -6.487], [1.612, 2.61, -6.565], [1.61, 7.81, -6.528], [4.858, 7.816, -6.525], [4.846, 2.602, -6.514], [4.859, -0.008, -4.619], [4.858, 8.466, -4.685], [4.857, 5.232, -4.653], [4.857, 3.255, -4.675], [1.619, 0.004, -4.642], [1.618, 8.472, -4.691], [1.622, 5.224, -4.664], [1.619, 3.242, -4.703], [3.239, 7.846, -3.74], [3.239, 5.866, -3.74], [3.239, 2.62, -3.74], [3.239, 0.64, -3.74], [6.478, 7.846, -3.74], [6.478, 5.866, -3.74], [6.478, 2.62, -3.74], [6.478, 0.64, -3.74], [6.478, 0.008, -1.87], [6.478, 8.479, -1.87], [6.478, 5.233, -1.87], [6.478, 3.253, -1.87], [3.239, 0.008, -1.87], [3.239, 8.479, -1.87], [3.239, 5.233, -1.87], [3.239, 3.253, -1.87], [4.858, 7.846, -0.935], [4.858, 5.866, -0.935], [4.858, 2.62, -0.935], [4.858, 0.64, -0.935], [1.619, 7.846, -0.935], [1.619, 5.866, -0.935], [1.619, 2.62, -0.935], [1.619, 0.64, -0.935], [1.619, 0.008, 0.935], [1.619, 8.479, 0.935], [1.619, 5.233, 0.935], [1.619, 3.253, 0.935], [4.858, 0.008, 0.935], [4.858, 8.479, 0.935], [4.858, 5.233, 0.935], [4.858, 3.253, 0.935], [6.478, 7.846, 1.87], [6.478, 5.866, 1.87], [6.478, 2.62, 1.87], [6.478, 0.64, 1.87], [3.239, 7.846, 1.87], [3.239, 5.866, 1.87], [3.239, 2.62, 1.87], [3.239, 0.64, 1.87], [3.239, 0.008, 3.74], [3.239, 8.479, 3.74], [3.239, 5.233, 3.74], [3.239, 3.253, 3.74], [6.478, 0.008, 3.74], [6.478, 8.479, 3.74], [6.478, 5.233, 3.74], [6.478, 3.253, 3.74], [1.617, 7.839, 4.665], [1.62, 5.857, 4.704], [1.62, 2.62, 4.643], [1.62, 0.636, 4.687], [4.859, 7.846, 4.654], [4.859, 5.869, 4.676], [4.857, 2.609, 4.622], [4.858, 0.631, 4.681], [4.857, 10.435, 6.521], [1.628, 10.429, 6.524], [4.867, 5.222, 6.517], [1.623, 5.23, 6.568], [4.857, 3.244, 6.49], [1.623, 3.245, 6.526], [4.852, 8.462, 6.548], [1.596, 8.451, 6.568], [6.466, 2.59, 7.369], [3.253, 2.596, 7.388], [3.237, 7.823, 7.451], [0.003, 0.606, 7.484], [3.246, 0.613, 7.493], [6.465, 5.853, 7.512], [3.266, 5.843, 7.509], [6.447, 7.83, 7.493], [6.392, 3.264, 9.224], [0.026, 10.349, 9.284], [3.303, 3.237, 9.263], [3.25, 10.395, 9.314], [3.388, 5.232, 9.353], [6.374, 5.26, 9.362], [3.188, 8.439, 9.339], [6.4, 8.396, 9.434], [1.59, 2.856, 10.082], [1.62, 0.782, 10.173], [1.655, 5.696, 10.224], [1.589, 7.744, 10.262], [4.875, 2.594, 10.259], [4.905, 0.467, 10.328], [4.881, 5.907, 10.503], [4.734, 7.988, 10.544], [1.646, 4.627, 11.881], [1.596, 0.988, 12.004], [4.949, 10.318, 12.156], [4.867, 6.088, 12.519], [4.77, 2.819, 12.607], [1.661, 7.945, 12.679], [4.051, 8.343, 13.098], [0.669, 2.752, 13.56], [0.546, 9.992, 13.529], [3.326, 4.512, 13.602], [3.33, 1.004, 13.599], [0.676, 5.894, 13.639], [5.935, 7.898, 14.666], [5.595, 4.393, 14.765], [5.612, 1.105, 14.786], [2.449, 9.711, 15.271], [2.416, 2.739, 15.376], [2.482, 6.196, 15.333], [3.823, 0.994, 16.414], [3.847, 4.449, 16.439], [3.868, 7.979, 16.156], [0.095, 9.692, 16.335], [0.078, 2.756, 16.417], [0.086, 6.194, 16.46], [1.493, 0.975, 17.474], [1.521, 4.495, 17.492], [1.525, 7.947, 17.408], [4.772, 9.662, 18.047], [4.723, 2.74, 18.15], [4.749, 6.244, 18.094], [3.35, 0.937, 19.15], [3.331, 4.525, 19.179], [3.337, 7.969, 19.08], [0.634, 9.644, 19.126], [0.607, 2.756, 19.153], [0.625, 6.243, 19.278], [5.701, 0.957, 20.163], [5.694, 4.512, 20.259], [5.661, 7.945, 20.246], [2.439, 9.684, 20.851], [2.448, 2.736, 20.823], [2.446, 6.222, 20.924], [3.874, 0.996, 21.892], [3.875, 4.449, 21.928], [3.858, 7.97, 21.93], [0.114, 9.704, 21.886], [0.111, 2.692, 21.884], [0.092, 6.239, 22.184], [1.536, 0.991, 22.95], [1.475, 4.446, 22.989], [1.505, 7.974, 23.036]]}, "structure_relaxed_in_r2scan": {"lattice_angstrom": [[6.478, 0.0, 0.0], [0.0, 10.451, 0.0], [0.748, 0.799, 38.321]], "species": ["Ge", "Ge", "Ge", "Ir", "Ir", "Ir", "Ir", "Ir", "Ir", "Ge", "Ge", "Ge", "Ge", "Ge", "Ge", "Zn", "O", "O", "Zn", "Zn", "O", "O", "Zn", "O", "O", "Zn", "Zn", "Zn", "O", "Zn", "O", "Zn", "O", "O", "O", "O", "Zn", "Zn", "Zn", "O", "O", "O", "O", "Zn", "Zn", "Zn", "Zn", "Zn", "O", "Zn", "O", "Zn", "O", "Zn", "O", "Zn", "O", "Zn", "O", "Zn", "O", "Zn", "O", "Zn", "O", "Zn", "O", "Zn", "O", "Zn", "O", "Zn", "O", "Zn", "O", "Zn", "O", "Zn", "O", "Zn", "O", "Zn", "O", "Zn", "O", "Zn", "O", "Zn", "O", "Zn", "O", "Zn", "O", "Zn", "O", "Zn", "O", "Zn", "O", "Zn", "O", "Zn", "O", "Zn", "O", "Zn", "O", "Zn", "O", "Zn", "O", "Zn", "Zn", "Zn", "Zn", "O", "O", "O", "O", "Zn", "Zn", "Zn", "O", "O", "O", "O", "Zn", "O", "Zn", "O", "Zn", "Zn", "Zn", "O", "O", "Zn", "O", "O", "Zn", "Zn", "O", "O", "Zn", "Ge", "Ge", "Ge", "Ge", "Ge", "Ge", "Ir", "Ir", "Ir", "Ir", "Ir", "Ir", "Ge", "Ge", "Ge", "Ge", "Ge", "Ge", "Ir", "Ir", "Ir", "Ir", "Ir", "Ir", "Ge", "Ge", "Ge", "Ge", "Ge", "Ge", "Ir", "Ir", "Ir", "Ir", "Ir", "Ir", "Ge", "Ge", "Ge", "Ge", "Ge", "Ge", "Ir", "Ir", "Ir", "Ir", "Ir", "Ir", "Ge", "Ge", "Ge"], "cartesian_positions_angstrom": [[4.053, 9.092, -14.758], [4.072, 1.911, -14.775], [3.832, 5.458, -14.718], [2.563, 3.491, -13.62], [6.293, 8.974, -13.596], [6.319, 2.036, -13.59], [2.667, 7.42, -13.573], [2.526, 0.31, -13.406], [5.687, 5.749, -13.029], [1.561, 5.458, -12.628], [4.915, 0.341, -12.566], [4.797, 3.574, -12.477], [4.743, 7.74, -12.19], [1.597, 8.853, -12.058], [1.544, 2.214, -11.929], [5.002, 5.431, -10.512], [4.83, 3.37, -10.438], [4.803, 8.342, -10.333], [4.867, 10.459, -10.252], [1.658, 5.183, -10.232], [1.58, 3.107, -10.228], [1.605, 8.656, -10.196], [1.698, 0.275, -10.241], [3.321, 5.829, -9.391], [0.065, 5.874, -9.292], [3.336, 2.667, -9.374], [6.327, 2.631, -9.374], [6.464, 7.835, -9.35], [6.487, 0.648, -9.302], [3.196, 7.789, -9.329], [3.315, 0.678, -9.239], [3.275, 5.237, -7.499], [6.448, 3.242, -7.502], [3.25, 3.258, -7.498], [6.469, 8.476, -7.492], [3.23, 8.459, -7.486], [0.0, 5.222, -7.451], [6.488, 10.459, -7.443], [3.245, 10.443, -7.411], [1.646, 5.85, -6.549], [4.866, 5.866, -6.526], [1.624, 0.646, -6.52], [4.871, 0.633, -6.511], [1.614, 2.628, -6.578], [1.607, 7.827, -6.542], [4.856, 7.84, -6.541], [4.848, 2.611, -6.529], [4.86, 0.001, -4.651], [4.857, 8.473, -4.675], [4.857, 5.232, -4.663], [4.857, 3.252, -4.669], [1.618, 0.007, -4.66], [1.618, 8.475, -4.68], [1.622, 5.227, -4.675], [1.618, 3.245, -4.692], [3.239, 7.846, -3.74], [3.239, 5.866, -3.74], [3.239, 2.62, -3.74], [3.239, 0.64, -3.74], [6.478, 7.846, -3.74], [6.478, 5.866, -3.74], [6.478, 2.62, -3.74], [6.478, 0.64, -3.74], [6.478, 0.008, -1.87], [6.478, 8.479, -1.87], [6.478, 5.233, -1.87], [6.478, 3.253, -1.87], [3.239, 0.008, -1.87], [3.239, 8.479, -1.87], [3.239, 5.233, -1.87], [3.239, 3.253, -1.87], [4.858, 7.846, -0.935], [4.858, 5.866, -0.935], [4.858, 2.62, -0.935], [4.858, 0.64, -0.935], [1.619, 7.846, -0.935], [1.619, 5.866, -0.935], [1.619, 2.62, -0.935], [1.619, 0.64, -0.935], [1.619, 0.008, 0.935], [1.619, 8.479, 0.935], [1.619, 5.233, 0.935], [1.619, 3.253, 0.935], [4.858, 0.008, 0.935], [4.858, 8.479, 0.935], [4.858, 5.233, 0.935], [4.858, 3.253, 0.935], [6.478, 7.846, 1.87], [6.478, 5.866, 1.87], [6.478, 2.62, 1.87], [6.478, 0.64, 1.87], [3.239, 7.846, 1.87], [3.239, 5.866, 1.87], [3.239, 2.62, 1.87], [3.239, 0.64, 1.87], [3.239, 0.008, 3.74], [3.239, 8.479, 3.74], [3.239, 5.233, 3.74], [3.239, 3.253, 3.74], [6.478, 0.008, 3.74], [6.478, 8.479, 3.74], [6.478, 5.233, 3.74], [6.478, 3.253, 3.74], [1.616, 7.837, 4.675], [1.62, 5.855, 4.694], [1.62, 2.619, 4.659], [1.621, 0.635, 4.679], [4.86, 7.843, 4.665], [4.859, 5.863, 4.671], [4.856, 2.611, 4.649], [4.859, 0.632, 4.676], [4.86, 10.442, 6.54], [1.63, 10.43, 6.538], [4.868, 5.217, 6.531], [1.623, 5.233, 6.58], [4.846, 3.239, 6.51], [1.615, 3.251, 6.521], [4.849, 8.468, 6.533], [1.592, 8.453, 6.553], [6.47, 2.594, 7.41], [3.23, 2.609, 7.438], [3.236, 7.823, 7.458], [0.009, 0.61, 7.484], [3.245, 0.626, 7.488], [6.465, 5.858, 7.504], [3.267, 5.844, 7.505], [6.442, 7.837, 7.504], [6.401, 3.274, 9.24], [0.044, 10.381, 9.323], [3.234, 3.244, 9.299], [3.247, 10.427, 9.341], [3.386, 5.228, 9.376], [6.379, 5.263, 9.38], [3.168, 8.466, 9.304], [6.398, 8.421, 9.401], [1.544, 2.856, 10.232], [1.632, 0.796, 10.197], [1.657, 5.703, 10.232], [1.578, 7.773, 10.249], [4.851, 2.607, 10.253], [4.91, 0.488, 10.315], [4.881, 5.959, 10.448], [4.714, 8.015, 10.521], [1.692, 4.766, 11.92], [1.634, 0.968, 12.065], [4.964, 10.327, 12.157], [4.901, 6.147, 12.497], [4.795, 2.89, 12.578], [1.688, 8.003, 12.664], [4.037, 8.345, 13.04], [0.698, 2.866, 13.424], [0.532, 9.969, 13.541], [3.384, 4.583, 13.593], [3.421, 1.07, 13.593], [0.678, 6.021, 13.634], [5.878, 7.977, 14.704], [5.626, 4.469, 14.763], [5.67, 1.177, 14.804], [2.454, 9.809, 15.278], [2.401, 2.816, 15.32], [2.508, 6.246, 15.367], [3.831, 1.112, 16.404], [3.87, 4.462, 16.434], [3.868, 8.071, 16.175], [0.073, 9.776, 16.35], [0.08, 2.85, 16.392], [0.094, 6.247, 16.439], [1.496, 1.062, 17.442], [1.553, 4.562, 17.491], [1.524, 8.021, 17.398], [4.751, 9.744, 18.064], [4.733, 2.822, 18.174], [4.778, 6.299, 18.094], [3.32, 1.018, 19.152], [3.328, 4.62, 19.198], [3.329, 8.005, 19.088], [0.65, 9.706, 19.119], [0.633, 2.824, 19.147], [0.652, 6.337, 19.267], [5.694, 1.027, 20.139], [5.719, 4.576, 20.255], [5.664, 8.031, 20.23], [2.432, 9.766, 20.849], [2.452, 2.794, 20.838], [2.482, 6.308, 20.936], [3.89, 1.055, 21.929], [3.9, 4.499, 21.935], [3.897, 8.092, 21.936], [0.115, 9.829, 21.899], [0.12, 2.68, 21.889], [0.118, 6.343, 22.149], [1.582, 1.052, 23.017], [1.46, 4.498, 22.957], [1.518, 8.082, 23.03]]}}, {"contact_face": "(100)", "contact_strains_percent": [4.3, -3.7], "area_angstrom2": 67.7, "formula": "Ge36Ir30O64Zn64", "electron_barrier_eV": -0.16, "hole_barrier_eV": 2.66, "interface_energy_J_per_m2": 1.24, "k_mesh": [4, 2, 1], "largest_force_eV_per_angstrom": 0.062, "relaxation_settled": true, "thickest_mixed_layer_angstrom": 0.0, "contact_atoms": 66, "contact_atoms_over_3.6_angstrom_from_the_semiconductors": 49, "structure_from_the_learned_potential": {"lattice_angstrom": [[3.239, 5.226, 0.0], [-9.716, 5.226, 0.0], [0.949, -2.868, 38.175]], "species": ["Ge", "Ge", "Ge", "Ir", "Ir", "Ir", "Ir", "Ir", "Ir", "Ge", "Ge", "Ge", "Ge", "Ge", "Ge", "Zn", "O", "O", "Zn", "O", "Zn", "O", "Zn", "O", "Zn", "O", "O", "Zn", "Zn", "O", "Zn", "O", "O", "Zn", "O", "Zn", "Zn", "O", "Zn", "O", "O", "O", "O", "Zn", "Zn", "Zn", "Zn", "Zn", "O", "Zn", "O", "Zn", "O", "Zn", "O", "Zn", "O", "Zn", "O", "Zn", "O", "Zn", "O", "Zn", "O", "Zn", "O", "Zn", "O", "Zn", "O", "Zn", "O", "Zn", "O", "Zn", "O", "Zn", "O", "Zn", "O", "Zn", "O", "Zn", "O", "Zn", "O", "Zn", "O", "Zn", "O", "Zn", "O", "Zn", "O", "Zn", "O", "Zn", "O", "Zn", "O", "Zn", "O", "Zn", "O", "Zn", "O", "Zn", "O", "Zn", "O", "Zn", "Zn", "Zn", "Zn", "O", "O", "O", "O", "Zn", "O", "Zn", "Zn", "Zn", "O", "O", "O", "O", "Zn", "Zn", "Zn", "Zn", "O", "O", "O", "Zn", "O", "O", "Zn", "O", "Zn", "O", "Zn", "Ge", "Ge", "Ge", "Ge", "Ge", "Ge", "Ir", "Ir", "Ir", "Ir", "Ir", "Ir", "Ge", "Ge", "Ge", "Ge", "Ge", "Ge", "Ir", "Ir", "Ir", "Ir", "Ir", "Ir", "Ge", "Ge", "Ge", "Ge", "Ge", "Ge", "Ir", "Ir", "Ir", "Ir", "Ir", "Ir", "Ge", "Ge", "Ge", "Ge", "Ge", "Ge", "Ir", "Ir", "Ir", "Ir", "Ir", "Ir", "Ge", "Ge", "Ge"], "cartesian_positions_angstrom": [[-9.224, 5.492, -14.698], [-5.862, 3.927, -14.588], [-2.64, 2.057, -14.564], [-3.643, 7.108, -13.554], [-7.142, 8.745, -13.634], [-3.583, 4.146, -13.495], [-0.306, 2.303, -13.512], [-0.877, 5.466, -13.261], [-7.401, 5.818, -13.056], [1.54, 5.56, -12.607], [-1.602, 7.628, -12.345], [-5.116, 5.665, -12.342], [-4.974, 8.79, -12.471], [-1.731, 3.52, -12.065], [1.449, 2.482, -11.852], [-1.495, 5.493, -10.423], [-4.893, 2.946, -10.385], [-4.93, 8.554, -10.451], [-7.99, 5.372, -10.44], [-1.673, 3.311, -10.224], [1.678, 5.251, -10.245], [1.558, 3.139, -10.14], [-4.82, 5.002, -10.089], [-3.178, 5.789, -9.382], [-3.381, 7.767, -9.445], [0.082, 0.596, -9.348], [0.06, 5.83, -9.285], [-3.26, 2.568, -9.284], [-6.378, 7.785, -9.332], [-6.43, 5.808, -9.277], [-0.109, 2.547, -9.212], [-3.265, 8.412, -7.579], [-3.254, 3.239, -7.477], [-3.205, 5.226, -7.456], [-6.468, 8.441, -7.502], [-6.448, 10.419, -7.45], [0.002, 5.205, -7.407], [-0.022, 3.229, -7.423], [-6.494, 5.171, -7.412], [-4.846, 5.822, -6.554], [1.643, 5.84, -6.546], [-1.614, 5.864, -6.53], [-8.092, 5.844, -6.523], [-1.656, 7.842, -6.551], [-8.082, 7.822, -6.528], [-4.854, 7.803, -6.539], [-1.649, 2.59, -6.494], [-1.62, 5.236, -4.646], [-1.623, 3.256, -4.668], [1.622, 5.225, -4.649], [1.622, 3.246, -4.684], [-4.856, 5.226, -4.652], [-4.864, 3.244, -4.698], [-8.098, 5.22, -4.639], [-4.856, 8.463, -4.699], [-3.239, 2.62, -3.74], [0.0, 5.866, -3.74], [0.0, 2.62, -3.74], [0.0, 0.64, -3.74], [-3.239, 7.846, -3.74], [-3.239, 5.866, -3.74], [-6.478, 7.846, -3.74], [-6.478, 5.866, -3.74], [0.0, 5.233, -1.87], [0.0, 3.253, -1.87], [0.0, 0.008, -1.87], [-6.478, 8.479, -1.87], [-3.239, 5.233, -1.87], [-3.239, 3.253, -1.87], [-6.478, 5.233, -1.87], [-3.239, 8.479, -1.87], [-1.619, 2.62, -0.935], [1.619, 5.866, -0.935], [1.619, 2.62, -0.935], [-8.097, 5.866, -0.935], [-4.858, 2.62, -0.935], [-1.619, 5.866, -0.935], [-4.858, 7.846, -0.935], [-4.858, 5.866, -0.935], [1.619, 5.233, 0.935], [1.619, 3.253, 0.935], [-8.097, 5.233, 0.935], [-4.858, 8.479, 0.935], [-1.619, 5.233, 0.935], [-1.619, 3.253, 0.935], [-4.858, 5.233, 0.935], [-4.858, 3.253, 0.935], [0.0, 2.62, 1.87], [0.0, 0.64, 1.87], [-6.478, 7.846, 1.87], [-6.478, 5.866, 1.87], [-3.239, 2.62, 1.87], [0.0, 5.866, 1.87], [-3.239, 7.846, 1.87], [-3.239, 5.866, 1.87], [0.0, 0.008, 3.74], [-6.478, 8.479, 3.74], [-6.478, 5.233, 3.74], [-3.239, 8.479, 3.74], [0.0, 5.233, 3.74], [0.0, 3.253, 3.74], [-3.239, 5.233, 3.74], [-3.239, 3.253, 3.74], [1.623, 2.619, 4.639], [-8.094, 5.864, 4.676], [-4.859, 7.838, 4.654], [-4.857, 5.856, 4.699], [-1.622, 2.612, 4.645], [1.619, 5.86, 4.69], [-4.86, 2.62, 4.647], [-1.619, 5.863, 4.687], [-8.074, 5.199, 6.505], [-1.612, 5.208, 6.522], [-4.853, 5.221, 6.55], [1.624, 5.232, 6.545], [1.642, 3.255, 6.515], [-4.885, 3.243, 6.535], [-1.645, 3.229, 6.541], [-4.864, 8.447, 6.551], [0.02, 2.608, 7.374], [0.033, 0.628, 7.461], [-3.278, 2.599, 7.429], [-6.494, 7.823, 7.458], [-3.243, 7.803, 7.448], [-0.005, 5.848, 7.503], [-6.479, 5.838, 7.51], [-3.218, 5.817, 7.523], [-0.01, 3.278, 9.225], [-9.538, 5.2, 9.275], [-6.554, 5.163, 9.326], [-0.066, 5.245, 9.35], [-3.134, 5.123, 9.333], [-6.495, 8.462, 9.349], [-3.314, 8.41, 9.337], [-3.343, 3.147, 9.354], [-1.623, 2.601, 10.075], [1.72, 5.719, 10.188], [-4.826, 5.608, 10.262], [-4.92, 7.751, 10.272], [-8.047, 6.015, 10.334], [1.546, 2.905, 10.383], [-1.62, 5.857, 10.454], [-1.752, 7.88, 10.436], [1.885, 5.235, 11.991], [-4.851, 4.806, 11.954], [-8.085, 6.283, 12.256], [-1.407, 2.821, 12.406], [-1.683, 5.984, 12.458], [-4.863, 7.978, 12.635], [0.928, 3.316, 12.994], [-2.474, 8.117, 13.299], [-3.058, 4.201, 13.5], [-6.064, 9.898, 13.558], [0.5, 6.315, 13.612], [-6.125, 5.891, 13.634], [-3.854, 6.29, 14.59], [-0.768, 4.407, 14.677], [-7.147, 7.87, 14.728], [-3.94, 2.716, 15.309], [-7.171, 4.44, 15.334], [-0.763, 0.995, 15.322], [-2.93, 7.693, 16.315], [-6.181, 9.45, 16.328], [0.213, 5.942, 16.387], [-2.679, 4.679, 16.337], [-5.851, 6.414, 16.366], [0.541, 2.93, 16.188], [-4.919, 4.4, 17.409], [-8.136, 6.18, 17.369], [-1.719, 2.676, 17.38], [-1.695, 6.154, 18.103], [-4.914, 7.905, 18.089], [1.547, 4.425, 18.012], [-2.674, 8.144, 19.165], [-5.92, 9.909, 19.084], [0.585, 6.411, 19.126], [-2.966, 4.22, 19.108], [-6.19, 5.932, 19.085], [0.272, 2.491, 19.047], [-3.937, 6.212, 20.194], [-7.186, 7.946, 20.094], [-0.693, 4.476, 20.149], [-3.914, 2.727, 20.854], [-7.222, 4.441, 20.825], [-0.686, 0.999, 20.801], [-2.922, 7.714, 22.021], [-6.252, 9.43, 21.857], [0.314, 5.954, 21.886], [-2.648, 4.707, 21.858], [-5.951, 6.386, 21.78], [0.6, 2.94, 21.905], [-4.895, 4.415, 22.952], [-8.207, 6.153, 22.866], [-1.632, 2.693, 22.851]]}, "structure_relaxed_in_r2scan": {"lattice_angstrom": [[3.239, 5.226, 0.0], [-9.716, 5.226, 0.0], [0.912, -2.929, 38.166]], "species": ["Ge", "Ge", "Ge", "Ir", "Ir", "Ir", "Ir", "Ir", "Ir", "Ge", "Ge", "Ge", "Ge", "Ge", "Ge", "Zn", "O", "O", "Zn", "O", "Zn", "O", "Zn", "O", "Zn", "O", "O", "Zn", "Zn", "O", "Zn", "O", "O", "Zn", "O", "Zn", "Zn", "O", "Zn", "O", "O", "O", "O", "Zn", "Zn", "Zn", "Zn", "Zn", "O", "Zn", "O", "Zn", "O", "Zn", "O", "Zn", "O", "Zn", "O", "Zn", "O", "Zn", "O", "Zn", "O", "Zn", "O", "Zn", "O", "Zn", "O", "Zn", "O", "Zn", "O", "Zn", "O", "Zn", "O", "Zn", "O", "Zn", "O", "Zn", "O", "Zn", "O", "Zn", "O", "Zn", "O", "Zn", "O", "Zn", "O", "Zn", "O", "Zn", "O", "Zn", "O", "Zn", "O", "Zn", "O", "Zn", "O", "Zn", "O", "Zn", "O", "Zn", "Zn", "Zn", "Zn", "O", "O", "O", "O", "Zn", "O", "Zn", "Zn", "Zn", "O", "O", "O", "O", "Zn", "Zn", "Zn", "Zn", "O", "O", "O", "Zn", "O", "O", "Zn", "O", "Zn", "O", "Zn", "Ge", "Ge", "Ge", "Ge", "Ge", "Ge", "Ir", "Ir", "Ir", "Ir", "Ir", "Ir", "Ge", "Ge", "Ge", "Ge", "Ge", "Ge", "Ir", "Ir", "Ir", "Ir", "Ir", "Ir", "Ge", "Ge", "Ge", "Ge", "Ge", "Ge", "Ir", "Ir", "Ir", "Ir", "Ir", "Ir", "Ge", "Ge", "Ge", "Ge", "Ge", "Ge", "Ir", "Ir", "Ir", "Ir", "Ir", "Ir", "Ge", "Ge", "Ge"], "cartesian_positions_angstrom": [[-9.146, 5.563, -14.721], [-5.847, 4.023, -14.637], [-2.629, 2.128, -14.588], [-3.646, 7.215, -13.55], [-7.126, 8.857, -13.637], [-3.586, 4.192, -13.444], [-0.316, 2.333, -13.499], [-0.879, 5.575, -13.171], [-7.427, 5.839, -12.946], [1.531, 5.642, -12.576], [-1.625, 7.694, -12.31], [-5.125, 5.765, -12.421], [-4.991, 8.834, -12.44], [-1.699, 3.588, -12.058], [1.455, 2.582, -11.876], [-1.463, 5.558, -10.479], [-4.901, 3.032, -10.339], [-4.939, 8.61, -10.407], [-8.001, 5.431, -10.426], [-1.658, 3.383, -10.195], [1.696, 5.309, -10.236], [1.562, 3.203, -10.132], [-4.807, 5.042, -10.145], [-3.18, 5.836, -9.41], [-3.391, 7.811, -9.468], [0.094, 0.651, -9.301], [0.054, 5.884, -9.263], [-3.239, 2.616, -9.307], [-6.398, 7.828, -9.346], [-6.394, 5.847, -9.286], [-0.106, 2.604, -9.242], [-3.269, 8.434, -7.566], [-3.253, 3.274, -7.468], [-3.199, 5.258, -7.508], [-6.473, 8.461, -7.484], [-6.449, 10.44, -7.454], [-0.003, 5.225, -7.429], [-0.023, 3.251, -7.41], [-6.486, 5.194, -7.446], [-4.838, 5.836, -6.553], [1.637, 5.857, -6.53], [-1.622, 5.883, -6.527], [-8.081, 5.854, -6.514], [-1.652, 7.861, -6.567], [-8.089, 7.831, -6.537], [-4.855, 7.815, -6.549], [-1.653, 2.607, -6.508], [-1.622, 5.24, -4.666], [-1.624, 3.26, -4.656], [1.621, 5.227, -4.663], [1.621, 3.249, -4.671], [-4.854, 5.231, -4.674], [-4.865, 3.249, -4.687], [-8.097, 5.222, -4.654], [-4.856, 8.466, -4.686], [-3.239, 2.62, -3.74], [0.0, 5.866, -3.74], [0.0, 2.62, -3.74], [0.0, 0.64, -3.74], [-3.239, 7.846, -3.74], [-3.239, 5.866, -3.74], [-6.478, 7.846, -3.74], [-6.478, 5.866, -3.74], [0.0, 5.233, -1.87], [0.0, 3.253, -1.87], [0.0, 0.008, -1.87], [-6.478, 8.479, -1.87], [-3.239, 5.233, -1.87], [-3.239, 3.253, -1.87], [-6.478, 5.233, -1.87], [-3.239, 8.479, -1.87], [-1.619, 2.62, -0.935], [1.619, 5.866, -0.935], [1.619, 2.62, -0.935], [-8.097, 5.866, -0.935], [-4.858, 2.62, -0.935], [-1.619, 5.866, -0.935], [-4.858, 7.846, -0.935], [-4.858, 5.866, -0.935], [1.619, 5.233, 0.935], [1.619, 3.253, 0.935], [-8.097, 5.233, 0.935], [-4.858, 8.479, 0.935], [-1.619, 5.233, 0.935], [-1.619, 3.253, 0.935], [-4.858, 5.233, 0.935], [-4.858, 3.253, 0.935], [0.0, 2.62, 1.87], [0.0, 0.64, 1.87], [-6.478, 7.846, 1.87], [-6.478, 5.866, 1.87], [-3.239, 2.62, 1.87], [0.0, 5.866, 1.87], [-3.239, 7.846, 1.87], [-3.239, 5.866, 1.87], [0.0, 0.008, 3.74], [-6.478, 8.479, 3.74], [-6.478, 5.233, 3.74], [-3.239, 8.479, 3.74], [0.0, 5.233, 3.74], [0.0, 3.253, 3.74], [-3.239, 5.233, 3.74], [-3.239, 3.253, 3.74], [1.622, 2.619, 4.655], [-8.094, 5.865, 4.663], [-4.859, 7.836, 4.666], [-4.856, 5.855, 4.688], [-1.623, 2.616, 4.668], [1.619, 5.863, 4.679], [-4.859, 2.619, 4.664], [-1.619, 5.862, 4.678], [-8.072, 5.202, 6.513], [-1.61, 5.216, 6.539], [-4.852, 5.226, 6.564], [1.622, 5.246, 6.561], [1.633, 3.27, 6.506], [-4.884, 3.248, 6.527], [-1.651, 3.237, 6.54], [-4.865, 8.452, 6.537], [0.018, 2.625, 7.404], [0.038, 0.647, 7.446], [-3.287, 2.62, 7.474], [-6.5, 7.835, 7.469], [-3.242, 7.81, 7.469], [-0.006, 5.867, 7.5], [-6.481, 5.853, 7.494], [-3.218, 5.824, 7.516], [-0.026, 3.312, 9.229], [-9.538, 5.229, 9.288], [-6.542, 5.197, 9.348], [-0.069, 5.28, 9.384], [-3.143, 5.164, 9.374], [-6.514, 8.498, 9.318], [-3.317, 8.447, 9.312], [-3.351, 3.186, 9.369], [-1.638, 2.629, 10.091], [1.721, 5.79, 10.161], [-4.834, 5.669, 10.258], [-4.929, 7.81, 10.273], [-8.05, 6.04, 10.318], [1.543, 2.909, 10.392], [-1.625, 5.923, 10.42], [-1.793, 7.93, 10.511], [1.891, 5.259, 11.968], [-4.85, 4.832, 11.961], [-8.086, 6.28, 12.273], [-1.388, 2.842, 12.454], [-1.678, 6.011, 12.472], [-4.863, 8.007, 12.629], [0.935, 3.333, 12.938], [-2.485, 8.141, 13.264], [-3.044, 4.235, 13.474], [-6.08, 9.894, 13.554], [0.51, 6.316, 13.585], [-6.093, 5.967, 13.621], [-3.828, 6.318, 14.623], [-0.728, 4.43, 14.68], [-7.199, 7.914, 14.73], [-3.933, 2.763, 15.278], [-7.19, 4.49, 15.308], [-0.786, 1.009, 15.352], [-2.913, 7.752, 16.308], [-6.197, 9.465, 16.323], [0.184, 5.975, 16.371], [-2.649, 4.713, 16.331], [-5.856, 6.484, 16.336], [0.531, 2.944, 16.21], [-4.898, 4.453, 17.388], [-8.139, 6.201, 17.382], [-1.737, 2.692, 17.394], [-1.706, 6.176, 18.114], [-4.9, 7.929, 18.095], [1.506, 4.426, 18.017], [-2.644, 8.201, 19.134], [-5.951, 9.939, 19.067], [0.584, 6.43, 19.125], [-2.993, 4.228, 19.115], [-6.187, 5.95, 19.06], [0.229, 2.465, 19.067], [-3.925, 6.239, 20.177], [-7.228, 7.97, 20.082], [-0.698, 4.485, 20.132], [-3.922, 2.745, 20.842], [-7.237, 4.482, 20.783], [-0.72, 0.997, 20.821], [-2.963, 7.743, 21.977], [-6.26, 9.41, 21.855], [0.27, 5.963, 21.894], [-2.613, 4.713, 21.88], [-5.972, 6.448, 21.76], [0.572, 2.939, 21.927], [-4.91, 4.484, 22.836], [-8.219, 6.13, 22.844], [-1.656, 2.682, 22.889]]}}, {"contact_face": "(010)", "contact_strains_percent": [1.5, -4.7], "area_angstrom2": 67.7, "formula": "Ge32Ir27O64Zn64", "electron_barrier_eV": -0.0, "hole_barrier_eV": 2.5, "interface_energy_J_per_m2": 1.36, "rough_electron_barriers_at_the_semiconductors_upper_and_lower_faces_from_the_field_in_its_middle_eV": [0.22, -0.23], "k_mesh": [4, 2, 1], "largest_force_eV_per_angstrom": 0.074, "relaxation_settled": true, "thickest_mixed_layer_angstrom": 1.3, "contact_atoms": 59, "contact_atoms_over_3.6_angstrom_from_the_semiconductors": 42, "structure_from_the_learned_potential": {"lattice_angstrom": [[3.239, 5.226, 0.0], [-9.716, 5.226, 0.0], [-1.088, -2.455, 37.003]], "species": ["Ge", "Ge", "Ir", "Ge", "Ir", "Ir", "Ge", "Ir", "Ir", "Ge", "Ge", "Ge", "Zn", "Zn", "Ge", "O", "O", "Zn", "Zn", "O", "O", "O", "O", "Zn", "Zn", "Zn", "O", "Zn", "O", "Zn", "O", "O", "O", "O", "Zn", "Zn", "Zn", "O", "O", "O", "O", "Zn", "Zn", "Zn", "Zn", "Zn", "O", "Zn", "O", "Zn", "O", "Zn", "O", "Zn", "O", "Zn", "O", "Zn", "O", "Zn", "O", "Zn", "O", "Zn", "O", "Zn", "O", "Zn", "O", "Zn", "O", "Zn", "O", "Zn", "O", "Zn", "O", "Zn", "O", "Zn", "O", "Zn", "O", "Zn", "O", "Zn", "O", "Zn", "O", "Zn", "O", "Zn", "O", "Zn", "O", "Zn", "O", "Zn", "O", "Zn", "O", "Zn", "O", "Zn", "O", "Zn", "O", "Zn", "O", "Zn", "Zn", "Zn", "Zn", "O", "O", "O", "O", "Zn", "Zn", "Zn", "O", "O", "O", "Zn", "O", "O", "Zn", "Zn", "O", "O", "Zn", "Zn", "O", "O", "Zn", "Zn", "Zn", "O", "O", "O", "Zn", "Ge", "Ge", "Ir", "Ge", "Ir", "Ge", "Ir", "Ir", "Ir", "Ir", "Ge", "Ge", "Ge", "Ge", "Ir", "Ir", "Ge", "Ge", "Ge", "Ge", "Ir", "Ir", "Ge", "Ge", "Ge", "Ge", "Ir", "Ir", "Ir", "Ir", "Ir", "Ir", "Ge", "Ge", "Ge", "Ge", "Ir", "Ir", "Ge", "Ge", "Ge", "Ge", "Ir", "Ir", "Ir", "Ir"], "cartesian_positions_angstrom": [[-7.403, 7.493, -14.347], [-2.55, 5.175, -13.915], [-2.791, 2.717, -13.851], [1.263, 5.525, -13.85], [-0.078, 1.792, -13.819], [-5.009, 4.452, -13.784], [-4.177, 8.611, -13.802], [-7.314, 5.683, -12.806], [-0.671, 5.739, -12.469], [-5.04, 6.578, -12.46], [-1.164, 3.393, -12.169], [-4.71, 2.697, -12.128], [1.294, 2.441, -11.797], [1.209, 5.254, -10.639], [-8.047, 5.163, -10.504], [-4.83, 3.337, -10.323], [-1.602, 3.163, -10.303], [-4.866, 5.359, -10.329], [-1.644, 5.357, -10.226], [1.578, 3.349, -10.174], [-4.858, 8.656, -10.015], [0.157, 0.555, -9.552], [-6.624, 5.819, -9.377], [-3.226, 7.86, -9.316], [-3.223, 2.607, -9.31], [-6.512, 7.877, -9.326], [-3.266, 5.882, -9.293], [-0.016, 2.534, -9.272], [0.003, 5.888, -9.194], [-6.472, 10.424, -7.558], [-3.233, 3.261, -7.479], [-0.02, 3.189, -7.459], [-3.204, 8.464, -7.46], [-6.495, 8.449, -7.463], [-6.5, 5.21, -7.438], [-3.238, 5.234, -7.406], [0.013, 5.171, -7.388], [-8.13, 5.835, -6.568], [1.666, 5.826, -6.562], [-4.884, 5.868, -6.552], [-1.611, 5.85, -6.512], [-4.854, 7.853, -6.538], [-1.598, 7.828, -6.514], [-1.642, 2.577, -6.515], [-8.1, 7.815, -6.513], [-1.62, 5.219, -4.635], [-1.621, 3.24, -4.678], [1.628, 5.229, -4.659], [1.617, 3.248, -4.675], [-4.861, 5.238, -4.658], [-4.854, 3.259, -4.673], [-8.102, 5.232, -4.665], [-4.856, 8.477, -4.682], [-3.239, 2.62, -3.74], [0.0, 5.866, -3.74], [0.0, 2.62, -3.74], [0.0, 0.64, -3.74], [-3.239, 7.846, -3.74], [-3.239, 5.866, -3.74], [-6.478, 7.846, -3.74], [-6.478, 5.866, -3.74], [0.0, 5.233, -1.87], [0.0, 3.253, -1.87], [0.0, 0.008, -1.87], [-6.478, 8.479, -1.87], [-3.239, 5.233, -1.87], [-3.239, 3.253, -1.87], [-6.478, 5.233, -1.87], [-3.239, 8.479, -1.87], [-1.619, 2.62, -0.935], [1.619, 5.866, -0.935], [1.619, 2.62, -0.935], [-8.097, 5.866, -0.935], [-4.858, 2.62, -0.935], [-1.619, 5.866, -0.935], [-4.858, 7.846, -0.935], [-4.858, 5.866, -0.935], [1.619, 5.233, 0.935], [1.619, 3.253, 0.935], [-8.097, 5.233, 0.935], [-4.858, 8.479, 0.935], [-1.619, 5.233, 0.935], [-1.619, 3.253, 0.935], [-4.858, 5.233, 0.935], [-4.858, 3.253, 0.935], [0.0, 2.62, 1.87], [0.0, 0.64, 1.87], [-6.478, 7.846, 1.87], [-6.478, 5.866, 1.87], [-3.239, 2.62, 1.87], [0.0, 5.866, 1.87], [-3.239, 7.846, 1.87], [-3.239, 5.866, 1.87], [0.0, 0.008, 3.74], [-6.478, 8.479, 3.74], [-6.478, 5.233, 3.74], [-3.239, 8.479, 3.74], [0.0, 5.233, 3.74], [0.0, 3.253, 3.74], [-3.239, 5.233, 3.74], [-3.239, 3.253, 3.74], [1.613, 2.62, 4.653], [-8.095, 5.866, 4.674], [-4.857, 7.836, 4.641], [-4.863, 5.857, 4.68], [-1.617, 2.629, 4.671], [1.622, 5.873, 4.669], [-4.854, 2.612, 4.658], [-1.621, 5.858, 4.686], [-4.874, 5.204, 6.532], [1.632, 5.24, 6.526], [-8.103, 5.234, 6.529], [-1.619, 5.236, 6.559], [1.601, 3.26, 6.522], [-4.848, 8.481, 6.51], [-1.615, 3.254, 6.551], [-4.842, 3.226, 6.548], [-6.484, 7.839, 7.376], [-3.243, 7.811, 7.407], [-3.214, 2.58, 7.46], [-3.274, 5.843, 7.477], [0.023, 5.831, 7.488], [0.013, 0.67, 7.47], [0.002, 2.657, 7.497], [-6.486, 5.858, 7.501], [-6.459, 8.546, 9.202], [-3.208, 5.155, 9.327], [-0.044, 0.09, 9.316], [-3.225, 8.499, 9.289], [-3.22, 3.199, 9.353], [-6.503, 5.243, 9.34], [0.006, 5.204, 9.381], [0.002, 3.198, 9.406], [-1.635, 5.817, 10.135], [-1.636, 7.716, 10.124], [-4.849, 7.99, 10.192], [-1.666, 2.633, 10.424], [1.622, 5.887, 10.339], [-4.866, 5.762, 10.333], [-8.087, 5.975, 10.369], [-7.973, 8.023, 10.358], [-8.456, 5.362, 12.124], [-4.912, 6.008, 12.177], [2.001, 4.68, 12.182], [-0.052, 3.507, 12.377], [-5.575, 8.218, 12.532], [-1.122, 7.482, 12.548], [-2.196, 3.134, 13.426], [-4.629, 4.326, 13.84], [0.134, 1.595, 13.885], [-6.852, 6.009, 13.876], [-2.281, 5.586, 13.875], [1.044, 5.963, 14.021], [-3.768, 8.736, 13.99], [-7.511, 8.371, 14.11], [-2.686, 7.299, 15.69], [2.121, 4.714, 15.986], [-3.489, 2.797, 15.672], [-8.402, 5.404, 15.768], [-4.887, 5.826, 15.792], [-0.016, 3.135, 15.809], [-0.597, 5.482, 15.796], [-5.475, 8.156, 15.792], [-2.534, 5.673, 17.547], [-7.395, 8.216, 17.672], [-3.863, 8.658, 17.597], [0.939, 6.134, 17.694], [-4.632, 4.157, 17.576], [0.188, 1.556, 17.65], [-6.771, 5.91, 17.616], [-1.933, 3.331, 17.554], [-2.692, 7.279, 19.372], [2.117, 4.673, 19.414], [-3.522, 2.828, 19.509], [-8.427, 5.318, 19.369], [-4.831, 5.719, 19.46], [-0.029, 3.186, 19.478], [-0.599, 5.528, 19.52], [-5.441, 8.072, 19.549], [-2.513, 5.686, 21.275], [-7.391, 8.288, 21.25], [-3.741, 8.561, 21.271], [1.022, 6.03, 21.345], [-4.669, 4.253, 21.455], [0.182, 1.524, 21.277], [-6.796, 5.94, 21.174], [-1.921, 3.324, 21.351]]}, "structure_relaxed_in_r2scan": {"lattice_angstrom": [[3.239, 5.226, 0.0], [-9.716, 5.226, 0.0], [-1.095, -2.672, 36.884]], "species": ["Ge", "Ge", "Ir", "Ge", "Ir", "Ir", "Ge", "Ir", "Ir", "Ge", "Ge", "Ge", "Zn", "Zn", "Ge", "O", "O", "Zn", "Zn", "O", "O", "O", "O", "Zn", "Zn", "Zn", "O", "Zn", "O", "Zn", "O", "O", "O", "O", "Zn", "Zn", "Zn", "O", "O", "O", "O", "Zn", "Zn", "Zn", "Zn", "Zn", "O", "Zn", "O", "Zn", "O", "Zn", "O", "Zn", "O", "Zn", "O", "Zn", "O", "Zn", "O", "Zn", "O", "Zn", "O", "Zn", "O", "Zn", "O", "Zn", "O", "Zn", "O", "Zn", "O", "Zn", "O", "Zn", "O", "Zn", "O", "Zn", "O", "Zn", "O", "Zn", "O", "Zn", "O", "Zn", "O", "Zn", "O", "Zn", "O", "Zn", "O", "Zn", "O", "Zn", "O", "Zn", "O", "Zn", "O", "Zn", "O", "Zn", "O", "Zn", "Zn", "Zn", "Zn", "O", "O", "O", "O", "Zn", "Zn", "Zn", "O", "O", "O", "Zn", "O", "O", "Zn", "Zn", "O", "O", "Zn", "Zn", "O", "O", "Zn", "Zn", "Zn", "O", "O", "O", "Zn", "Ge", "Ge", "Ir", "Ge", "Ir", "Ge", "Ir", "Ir", "Ir", "Ir", "Ge", "Ge", "Ge", "Ge", "Ir", "Ir", "Ge", "Ge", "Ge", "Ge", "Ir", "Ir", "Ge", "Ge", "Ge", "Ge", "Ir", "Ir", "Ir", "Ir", "Ir", "Ir", "Ge", "Ge", "Ge", "Ge", "Ir", "Ir", "Ge", "Ge", "Ge", "Ge", "Ir", "Ir", "Ir", "Ir"], "cartesian_positions_angstrom": [[-7.401, 7.706, -14.317], [-2.662, 5.296, -13.907], [-2.891, 2.824, -13.802], [1.309, 5.7, -13.779], [-0.115, 2.049, -13.852], [-5.082, 4.51, -13.699], [-4.24, 8.643, -13.708], [-7.426, 5.816, -12.866], [-0.696, 5.716, -12.498], [-5.128, 6.664, -12.428], [-1.301, 3.408, -12.11], [-4.823, 2.653, -12.151], [1.228, 2.524, -11.797], [1.096, 5.253, -10.7], [-8.003, 5.208, -10.54], [-4.828, 3.307, -10.324], [-1.607, 3.168, -10.254], [-4.822, 5.332, -10.402], [-1.65, 5.393, -10.226], [1.583, 3.399, -10.151], [-4.839, 8.711, -9.993], [0.26, 0.603, -9.517], [-6.576, 5.841, -9.402], [-3.231, 7.861, -9.333], [-3.243, 2.598, -9.309], [-6.491, 7.892, -9.368], [-3.276, 5.881, -9.286], [0.007, 2.552, -9.259], [-0.014, 5.888, -9.17], [-6.445, 10.418, -7.601], [-3.227, 3.26, -7.461], [-0.013, 3.189, -7.431], [-3.195, 8.467, -7.456], [-6.489, 8.444, -7.47], [-6.487, 5.218, -7.493], [-3.233, 5.232, -7.419], [0.026, 5.166, -7.387], [-8.108, 5.829, -6.566], [1.691, 5.818, -6.563], [-4.88, 5.869, -6.552], [-1.608, 5.85, -6.503], [-4.847, 7.855, -6.552], [-1.596, 7.826, -6.517], [-1.637, 2.565, -6.518], [-8.082, 7.806, -6.52], [-1.621, 5.216, -4.644], [-1.622, 3.238, -4.669], [1.632, 5.226, -4.675], [1.618, 3.246, -4.668], [-4.863, 5.24, -4.675], [-4.855, 3.26, -4.663], [-8.101, 5.23, -4.682], [-4.857, 8.474, -4.678], [-3.239, 2.62, -3.74], [0.0, 5.866, -3.74], [0.0, 2.62, -3.74], [0.0, 0.64, -3.74], [-3.239, 7.846, -3.74], [-3.239, 5.866, -3.74], [-6.478, 7.846, -3.74], [-6.478, 5.866, -3.74], [0.0, 5.233, -1.87], [0.0, 3.253, -1.87], [0.0, 0.008, -1.87], [-6.478, 8.479, -1.87], [-3.239, 5.233, -1.87], [-3.239, 3.253, -1.87], [-6.478, 5.233, -1.87], [-3.239, 8.479, -1.87], [-1.619, 2.62, -0.935], [1.619, 5.866, -0.935], [1.619, 2.62, -0.935], [-8.097, 5.866, -0.935], [-4.858, 2.62, -0.935], [-1.619, 5.866, -0.935], [-4.858, 7.846, -0.935], [-4.858, 5.866, -0.935], [1.619, 5.233, 0.935], [1.619, 3.253, 0.935], [-8.097, 5.233, 0.935], [-4.858, 8.479, 0.935], [-1.619, 5.233, 0.935], [-1.619, 3.253, 0.935], [-4.858, 5.233, 0.935], [-4.858, 3.253, 0.935], [0.0, 2.62, 1.87], [0.0, 0.64, 1.87], [-6.478, 7.846, 1.87], [-6.478, 5.866, 1.87], [-3.239, 2.62, 1.87], [0.0, 5.866, 1.87], [-3.239, 7.846, 1.87], [-3.239, 5.866, 1.87], [0.0, 0.008, 3.74], [-6.478, 8.479, 3.74], [-6.478, 5.233, 3.74], [-3.239, 8.479, 3.74], [0.0, 5.233, 3.74], [0.0, 3.253, 3.74], [-3.239, 5.233, 3.74], [-3.239, 3.253, 3.74], [1.615, 2.616, 4.658], [-8.094, 5.863, 4.671], [-4.855, 7.841, 4.663], [-4.864, 5.861, 4.675], [-1.62, 2.634, 4.684], [1.624, 5.879, 4.654], [-4.855, 2.616, 4.68], [-1.622, 5.863, 4.679], [-4.873, 5.219, 6.546], [1.638, 5.251, 6.528], [-8.091, 5.242, 6.546], [-1.618, 5.259, 6.579], [1.619, 3.272, 6.503], [-4.836, 8.492, 6.517], [-1.619, 3.276, 6.541], [-4.847, 3.242, 6.553], [-6.478, 7.862, 7.405], [-3.237, 7.838, 7.467], [-3.213, 2.605, 7.49], [-3.278, 5.87, 7.472], [0.035, 5.86, 7.464], [0.017, 0.688, 7.458], [0.009, 2.676, 7.478], [-6.482, 5.879, 7.514], [-6.451, 8.588, 9.208], [-3.218, 5.206, 9.358], [-0.046, 0.128, 9.329], [-3.217, 8.543, 9.328], [-3.203, 3.246, 9.358], [-6.486, 5.285, 9.384], [0.038, 5.255, 9.397], [0.04, 3.253, 9.345], [-1.619, 5.883, 10.076], [-1.615, 7.784, 10.199], [-4.856, 8.039, 10.242], [-1.616, 2.701, 10.396], [1.635, 5.95, 10.351], [-4.855, 5.858, 10.352], [-8.096, 6.022, 10.365], [-7.979, 8.068, 10.352], [-8.426, 5.387, 12.119], [-4.834, 6.074, 12.219], [1.994, 4.666, 12.212], [-0.109, 3.468, 12.353], [-5.598, 8.261, 12.591], [-1.026, 7.469, 12.575], [-2.139, 3.166, 13.65], [-4.618, 4.314, 13.81], [0.133, 1.525, 13.851], [-6.819, 5.975, 13.849], [-2.269, 5.633, 13.843], [0.985, 5.952, 14.04], [-3.727, 8.72, 14.002], [-7.582, 8.307, 14.094], [-2.698, 7.276, 15.705], [2.13, 4.674, 15.918], [-3.519, 2.789, 15.751], [-8.384, 5.367, 15.778], [-4.848, 5.799, 15.776], [-0.098, 3.109, 15.754], [-0.627, 5.436, 15.825], [-5.489, 8.12, 15.712], [-2.573, 5.637, 17.55], [-7.453, 8.211, 17.636], [-3.881, 8.661, 17.549], [0.957, 6.089, 17.638], [-4.685, 4.147, 17.569], [0.175, 1.544, 17.592], [-6.776, 5.92, 17.627], [-1.954, 3.307, 17.63], [-2.726, 7.258, 19.353], [2.094, 4.664, 19.4], [-3.557, 2.762, 19.47], [-8.465, 5.312, 19.325], [-4.836, 5.746, 19.402], [-0.014, 3.168, 19.414], [-0.65, 5.478, 19.441], [-5.474, 8.087, 19.44], [-2.583, 5.61, 21.183], [-7.388, 8.209, 21.187], [-3.829, 8.485, 21.276], [0.952, 6.008, 21.242], [-4.692, 4.182, 21.321], [0.18, 1.518, 21.212], [-6.786, 5.887, 21.075], [-1.943, 3.252, 21.352]]}}], "notes_on_the_results": {"notes": ["at electron barriers under 0.37 eV the Fermi level is inside r²SCAN's own conduction band, whose electrons may hold the barrier up", "the search could add or remove atoms at the chemical potentials given, as if from a reservoir, and the interface energy includes what that gained; had the two crystals been their only source, with pure elements left over, the same cells would give 1.54 J/m², or less if those elements reacted in turn"]}, "run_times": ["structure search with the learned potential PET-MAD, 4 runs (94 to 194 atoms): 399 to 1,207 s each on 16 vCPUs (AMD EPYC).", "r²SCAN relaxation in our DFT code, 3 runs (187 to 194 atoms): 341 to 862 s each on 16 vCPUs (AMD EPYC, Intel Xeon).", "r²SCAN single point in our DFT code (194 atoms): 846 s on 60 vCPUs (Intel Xeon).", "r²SCAN single point in our DFT code, 2 runs (187 to 194 atoms): 167 to 472 s each on 16 vCPUs (Intel Xeon)."]}